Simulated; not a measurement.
{"formula": "LaPd2Au3", "space_group": "Imm2", "property": "Mössbauer parameters", "of": {"nucleus": "197Au"}, "method": {"name": "r²SCAN", "program": "dft", "known_error": "Those of linear gold(I) were 11 to 38% too small, and those of square-planar gold(III) up to 1.9 mm/s off, most of all where the measured one is near zero."}, "notes": ["Spin–orbit coupling is left out, which can move the gradients at and beside Au. In our tests it moved some heavy elements' by next to nothing, and Bi's in Bi₂Se₃ by over half.", "The line was fitted to shifts from −1.47 to +2.45 mm/s, so one outside that range may be further off."], "values": {"sites": {"Au1": {"isomer_shift_mm_per_s": null, "quadrupole_splitting_mm_per_s": 0.23, "Vzz_1e21_V_per_m2": 2.01, "asymmetry": 0.62, "Vzz_axis": "along b"}, "Au2": {"isomer_shift_mm_per_s": null, "quadrupole_splitting_mm_per_s": -3.75, "Vzz_1e21_V_per_m2": -35.3, "asymmetry": 0.0, "Vzz_axis": "at 36° to its shortest bond (to Au)"}}}, "structure": {"cell": {"a": 5.442, "b": 5.542, "c": 7.691}, "sites": [["La", "2a", 0, 0, 0], ["Pd", "4d", 0, 0.2493, 0.3712], ["Au", "2b", 0, 0.5, 0.7461], ["Au", "4c", 0.2491, 0, 0.6196]], "relaxed_in": "r²SCAN", "starting_structure": "a guess, made by putting other elements into another crystal's structure, and relaxing or resizing it with learned potentials"}, "ground_state": {"method": "r²SCAN", "program": "dft", "energy_above_hull_meV_per_atom": 0, "magnetic_order": "none"}, "notes_on_the_results": {"notes": ["The parameters are for atoms at rest. Velocities are for the γ ray of 77.3 keV. The splitting has the sign of eQVzz, for the ground level's tabulated quadrupole moment Q of +547 mb (Stone, IAEA, INDC(NDS)-0833, 2021). A site's number counts its element's sites in the structure's order.", "At Au1 the isomer shift comes out as +2.75 mm/s.", "At Au2 the isomer shift comes out as +3.19 mm/s.", "By Löwdin's projections in the DFT code, Au1's d orbitals hold 9.75 electrons, and dxy + dx²−y² − (dxz + dyz)/2 − dz² is −0.01, with z along the axis of Vzz; Au2's d orbitals hold 9.66 electrons, and dxy + dx²−y² − (dxz + dyz)/2 − dz² is +0.03, with z along the axis of Vzz. These counts move charge from anions to cations, so they compare only between sites with like neighbours, and to about 0.03 electron. A positive imbalance makes Vzz more positive, but uneven p orbitals, which aren't counted, often outweigh it.", "The isomer shift is against a source in Pt, from the density at the nucleus by a straight line that is fitted to the measured shifts of 12 sites. It misses those by nearly a fifth of their range, so the shift isn't given as a value."]}, "run_times": {"this_property": ["r²SCAN single point with electric field gradients (6 atoms, 15×15×15 k-mesh): 96 s on 4 vCPUs (Intel Xeon).", "r²SCAN single point with electric field gradients on a coarser k-mesh as a check (6 atoms, 1,536 k-points): 1.7 min on 4 vCPUs (Intel Xeon).", "r²SCAN single point (6 atoms, 9×9×9 k-mesh): 46 s on 4 vCPUs (AMD EPYC).", "Together these used 16 vCPU-minutes."]}}